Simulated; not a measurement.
{"material": "P-3m1 PtTe₂(0001) on I-4 Ti₃Ge(110)", "family": "joints between two conductors", "design": {"substrate": "Ti3Ge", "film": "PtTe2", "fit": 1}, "method": "One abrupt interface between two stoichiometric slabs in vacuum, at 0 K, with the film strained to the substrate. Indices are on the axes of each space group's standard setting. Each crystal was relaxed beforehand in r²SCAN+rVV10 in VASP. The learned potential PET-MAD ranked its faces and endings, and with D3 chose the arrangement, and but for magnetic metals and some other magnets set the film's thinning and inner displacements and each slab's far face, which DFT holds as they are. r²SCAN+rVV10 in our DFT code (PAW, 480 eV, dipole correction) relaxed up to 6 Å on each side of the interface, and the same atoms of each slab alone, for up to three pairs of endings. The values are those of the pair with the highest work of separation less the cost of its two cuts, which is the potential's less what the bare slabs gain in DFT.", "check_against_measurements": {"summary": "The works were compared with published values for 30 pairs. The 6 pairs of solid elements, whose values rest on estimated surface energies, were 0.27 J/m² off (root mean square), but the 24 of a metal on a carbide, nitride or boride, mostly measured as liquid drops and then raised by 28% (the median by which the solid metals' calculated surface energies exceed their liquids' measured surface tensions), were 1.3 J/m² too high on average, and their differences hardly beat predicting none (1.15 against 1.26 J/m²). The work functions of 41 faces, nearly all of elements, were 0.31 eV off, and 0.11 eV too low on average. Works between other compounds, and the distance, are unchecked. About a fifth of the library was added after this comparison: most of its magnets, ordered alloys and semimetals, every crystal of over 24 atoms, and those with Pr, Nd or a noble gas.", "properties": {"work of separation": {"bar": "missed, with an error in a change of 1.18 J/m², against a bar of 0.45 and 1.44 for predicting no change", "least_change_taken_as_resolved": "1.45 J/m²"}, "contact potential": {"bar": "missed, with an error in a change of 0.41 eV, against a bar of 0.30 and 0.82 for predicting no change", "least_change_taken_as_resolved": "0.45 eV"}}}, "warnings": ["Nothing tests how far the two crystals would react in time, or whether this interface could be grown. Other faces, endings or oxygen contents can give very different values."], "substrate": {"formula": "Ti3Ge", "space_group": "I-4", "lattice_lengths_A": [10.184, 10.184, 5.129], "face": "(110)", "cells_in_the_ending": 1, "outer_planes_before_relaxing": "Ti₂, TiGe at 0.5 Å, Ge at 1.1 Å, Ti at 1.5 Å", "on_the_relaxed_bare_face": "each element's outermost atom lies at a depth of 0.0 Å for Ti and 0.1 Å for Ge", "bare_work_function_eV": 3.74}, "film": {"formula": "PtTe2", "space_group": "P-3m1", "lattice_lengths_A": [4.042, 4.042, 5.304], "face": "(0001)", "cells_in_the_ending": 1, "outer_planes_before_relaxing": "Te, Pt at 1.4 Å, Te at 2.7 Å", "on_the_relaxed_bare_face": "each element's outermost atom lies at a depth of 0.0 Å for Te and 1.4 Å for Pt", "note": "The lattice lengths are the unstrained crystal's, and the bare levels the strained film's.", "bare_work_function_eV": 4.48}, "fit": "8 cells of PtTe₂(0001) on 3 of Ti₃Ge(110), with [1-540] along [1-13], in 110.8 Å² and 168 atoms; the film is strained by +2.9% and −4.8% in the plane and +2.3% along its normal", "values": {"work_of_separation_J_per_m2": 1.68, "shortest_distance_across_A": 2.64, "contact_potential_eV": 0.74}, "standard_errors": {}, "definitions": {"work_of_separation_J_per_m2": "The energy to part the interface into two relaxed slabs, with the film still strained.", "shortest_distance_across_A": "The shortest distance between an atom of the substrate and one of the film.", "contact_potential_eV": "The film's work function less the substrate's, on the bare faces that join."}, "search": ["the learned potential PET-MAD, with D3's dispersion, relaxed 32 placings, and has a work of separation of 1.85 J/m² for this one", "Ti₃Ge ends, before relaxing and in one cell of its face, in Ti₂, TiGe at 0.5 Å, Ge at 1.1 Å, Ti at 1.5 Å", "PtTe₂ ends, before relaxing and in one cell of its face, in Te, Pt at 1.4 Å, Te at 2.7 Å"], "other_endings": [], "bonding": "shortest distance across 2.64 Å (Te–Ti, the film's atom first); contacts within 1.17 times their covalent radii and 0.7 Å of both atoms' shortest: Te–Ti 18.0 per nm² at 2.64–3.32 Å, Pt–Ti 1.8 per nm² at 2.90–2.99 Å", "structure": {"cell_A": [[7.694, 7.201, 0.0], [-7.694, 7.201, 0.0], [0.0, 0.0, 43.2]], "symbols": "Ti Ti Ge Ti Ge Ti Ti Ti Ti Ti Ti Ge Ti Ge Ti Ti Ti Ti Ge Ti Ge Ti Ti Ti Ti Ti Ti Ge Ti Ge Ti Ti Ti Ti Ge Ti Ge Ti Ti Ti Ti Ti Ti Ge Ti Ge Ti Ti Ti Ti Ge Ti Ge Ti Ti Ti Ti Ti Ti Ge Ti Ge Ti Ti Ti Ti Ge Ti Ge Ti Ti Ti Ti Ti Ti Ge Ti Ge Ti Ti Ti Ti Ge Ti Ge Ti Ti Ti Ti Ti Ti Ge Ti Ge Ti Ti Te Pt Te Te Pt Te Te Pt Te Te Pt Te Te Pt Te Te Pt Te Te Pt Te Te Pt Te Te Pt Te Te Pt Te Te Pt Te Te Pt Te Te Pt Te Te Pt Te Te Pt Te Te Pt Te Te Pt Te Te Pt Te Te Pt Te Te Pt Te Te Pt Te Te Pt Te Te Pt Te Te Pt Te", "substrate_atoms": 96, "positions_from_the_learned_potential_A": [[2.63, 11.07, 7.38], [1.33, 8.48, 7.44], [-1.2, 8.92, 7.51], [-6.43, 6.36, 7.88], [-3.88, 5.99, 8.13], [0.24, 10.94, 8.7], [0.03, 7.94, 9.79], [2.37, 9.45, 9.85], [-5.31, 4.98, 10.2], [0.04, 13.68, 10.3], [0.19, 10.63, 11.44], [-1.41, 8.45, 11.88], [1.19, 8.04, 12.41], [-3.72, 5.44, 12.41], [-6.32, 5.96, 12.81], [2.53, 10.57, 12.93], [-0.04, 11.04, 14.36], [-1.19, 8.44, 14.48], [1.4, 8.97, 14.89], [-3.94, 6.37, 14.89], [1.16, 13.16, 15.43], [2.75, 10.97, 15.86], [2.61, 7.94, 16.97], [-0.19, 9.45, 17.1], [-0.25, 12.14, 17.4], [-5.08, 6.51, 17.48], [2.69, 10.65, 18.58], [1.19, 8.4, 19.03], [-1.37, 7.98, 19.74], [1.2, 12.76, 19.44], [-3.84, 6.04, 20.0], [0.24, 10.5, 20.16], [-2.5, 11.07, 7.38], [-3.79, 8.48, 7.44], [1.36, 1.72, 7.51], [3.83, 6.36, 7.88], [6.38, 5.99, 8.13], [2.81, 3.74, 8.7], [-5.1, 7.94, 9.79], [-2.76, 9.45, 9.85], [4.95, 4.98, 10.2], [2.61, 6.48, 10.3], [2.76, 3.43, 11.44], [1.16, 1.25, 11.88], [-3.94, 8.04, 12.41], [-1.16, 12.64, 12.41], [3.94, 5.96, 12.81], [-2.6, 10.57, 12.93], [2.53, 3.84, 14.36], [-6.32, 8.44, 14.48], [-3.72, 8.97, 14.89], [6.32, 6.37, 14.89], [3.74, 5.95, 15.43], [-2.38, 10.96, 15.92], [-2.51, 7.93, 17.04], [2.35, 2.25, 17.03], [2.32, 4.99, 17.38], [5.2, 6.51, 17.5], [-2.31, 10.64, 18.75], [-3.96, 8.45, 19.04], [-6.52, 8.1, 19.55], [3.91, 5.47, 19.48], [6.42, 6.16, 20.25], [2.57, 3.37, 19.77], [0.07, 3.87, 7.38], [-1.23, 1.28, 7.44], [3.93, 8.92, 7.51], [-1.3, 6.36, 7.88], [1.25, 5.99, 8.13], [-2.32, 3.74, 8.7], [5.16, 7.94, 9.79], [-0.2, 2.24, 9.85], [-0.18, 4.98, 10.2], [-2.52, 6.48, 10.3], [-2.37, 3.43, 11.44], [3.72, 8.45, 11.88], [6.32, 8.04, 12.41], [1.4, 5.44, 12.41], [-1.19, 5.96, 12.81], [-0.04, 3.37, 12.93], [-2.6, 3.84, 14.36], [3.94, 8.44, 14.48], [-1.16, 1.77, 14.89], [1.19, 6.37, 14.89], [-1.41, 5.97, 15.43], [0.17, 3.79, 15.83], [0.03, 0.71, 17.02], [4.92, 9.45, 17.06], [-2.83, 4.97, 17.4], [0.03, 6.5, 17.52], [0.15, 3.47, 18.53], [-1.4, 1.33, 19.09], [3.75, 8.0, 19.48], [-1.29, 5.43, 19.52], [1.35, 5.96, 20.02], [-2.66, 3.36, 20.1], [-3.47, 4.47, 35.82], [-1.54, 5.73, 34.41], [-1.54, 3.39, 33.02], [-3.47, 4.79, 30.33], [-1.55, 6.03, 28.94], [-1.54, 3.67, 27.55], [-3.57, 4.99, 24.94], [-1.52, 6.28, 23.77], [-1.43, 3.97, 22.4], [6.15, 8.07, 35.82], [0.38, 2.13, 34.41], [-7.31, 6.99, 33.02], [6.15, 8.39, 30.33], [0.38, 2.43, 28.94], [-7.32, 7.27, 27.55], [6.09, 8.6, 25.03], [0.36, 2.65, 23.79], [-7.2, 7.64, 22.14], [0.38, 11.67, 35.82], [-5.39, 5.73, 34.41], [2.3, 10.59, 33.02], [0.38, 11.99, 30.33], [-5.39, 6.03, 28.94], [2.3, 10.87, 27.55], [0.36, 12.16, 24.57], [-5.32, 6.26, 23.4], [2.64, 11.12, 21.53], [2.3, 8.07, 35.82], [4.23, 9.33, 34.41], [4.23, 6.99, 33.02], [2.3, 8.39, 30.33], [4.22, 9.63, 28.94], [4.23, 7.27, 27.55], [2.17, 8.72, 24.77], [4.22, 9.88, 23.51], [4.17, 7.59, 22.08], [4.23, 4.47, 35.82], [-1.54, 12.93, 34.41], [-1.54, 10.59, 33.02], [4.23, 4.79, 30.33], [6.15, 6.03, 28.94], [-1.54, 10.87, 27.55], [4.31, 5.08, 24.83], [6.15, 6.3, 23.28], [-1.78, 11.01, 21.73], [-1.54, 8.07, 35.82], [0.38, 9.33, 34.41], [0.38, 6.99, 33.02], [-1.54, 8.39, 30.33], [0.38, 9.63, 28.94], [0.38, 7.27, 27.55], [-1.55, 8.66, 25.05], [0.27, 9.87, 23.21], [0.19, 7.49, 22.1], [0.38, 4.47, 35.82], [2.3, 5.73, 34.41], [2.3, 3.39, 33.02], [0.38, 4.79, 30.33], [2.3, 6.03, 28.94], [2.3, 3.67, 27.55], [0.44, 5.08, 25.16], [2.27, 6.31, 23.53], [2.14, 3.93, 22.29], [-5.39, 8.07, 35.82], [-3.47, 9.33, 34.41], [-3.47, 6.99, 33.02], [-5.39, 8.39, 30.33], [-3.47, 9.63, 28.94], [-3.47, 7.27, 27.55], [-5.35, 8.6, 25.04], [-3.48, 9.89, 23.57], [-3.25, 7.52, 22.22]], "relaxed_positions_A": [[2.63, 11.07, 7.38], [1.33, 8.48, 7.44], [-1.2, 8.92, 7.51], [-6.43, 6.36, 7.88], [-3.88, 5.99, 8.13], [0.24, 10.94, 8.7], [0.03, 7.94, 9.79], [2.37, 9.45, 9.85], [-5.31, 4.98, 10.2], [0.04, 13.68, 10.3], [0.19, 10.63, 11.44], [-1.41, 8.45, 11.88], [1.19, 8.04, 12.41], [-3.72, 5.44, 12.41], [-6.32, 5.96, 12.81], [2.53, 10.57, 12.93], [-0.04, 11.04, 14.36], [-1.19, 8.44, 14.48], [1.4, 8.97, 14.89], [-3.94, 6.37, 14.89], [1.15, 13.19, 15.4], [2.72, 11.0, 15.8], [2.64, 7.89, 17.07], [-0.21, 9.51, 17.08], [-0.29, 12.16, 17.31], [-5.08, 6.62, 17.44], [2.61, 10.78, 18.46], [1.16, 8.5, 19.07], [-1.34, 8.26, 19.87], [1.11, 12.98, 19.35], [-3.84, 6.1, 19.87], [0.27, 10.7, 20.11], [-2.5, 11.07, 7.38], [-3.79, 8.48, 7.44], [1.36, 1.72, 7.51], [3.83, 6.36, 7.88], [6.38, 5.99, 8.13], [2.81, 3.74, 8.7], [-5.1, 7.94, 9.79], [-2.76, 9.45, 9.85], [4.95, 4.98, 10.2], [2.61, 6.48, 10.3], [2.76, 3.43, 11.44], [1.16, 1.25, 11.88], [-3.94, 8.04, 12.41], [-1.16, 12.64, 12.41], [3.94, 5.96, 12.81], [-2.6, 10.57, 12.93], [2.53, 3.84, 14.36], [-6.32, 8.44, 14.48], [-3.72, 8.97, 14.89], [6.32, 6.37, 14.89], [3.74, 5.98, 15.41], [-2.4, 10.99, 15.88], [-2.48, 7.86, 17.11], [2.36, 2.31, 17.03], [2.26, 4.99, 17.29], [5.22, 6.62, 17.48], [-2.38, 10.78, 18.62], [-3.95, 8.55, 19.06], [-6.48, 8.31, 19.69], [3.8, 5.75, 19.38], [6.35, 6.21, 20.35], [2.65, 3.53, 19.72], [0.07, 3.87, 7.38], [-1.23, 1.28, 7.44], [3.93, 8.92, 7.51], [-1.3, 6.36, 7.88], [1.25, 5.99, 8.13], [-2.32, 3.74, 8.7], [5.16, 7.94, 9.79], [-0.2, 2.24, 9.85], [-0.18, 4.98, 10.2], [-2.52, 6.48, 10.3], [-2.37, 3.43, 11.44], [3.72, 8.45, 11.88], [6.32, 8.04, 12.41], [1.4, 5.44, 12.41], [-1.19, 5.96, 12.81], [-0.04, 3.37, 12.93], [-2.6, 3.84, 14.36], [3.94, 8.44, 14.48], [-1.16, 1.77, 14.89], [1.19, 6.37, 14.89], [-1.41, 5.98, 15.4], [0.16, 3.8, 15.8], [0.07, 0.68, 17.09], [4.93, 9.48, 17.06], [-2.89, 4.96, 17.28], [0.07, 6.67, 17.42], [0.17, 3.57, 18.5], [-1.39, 1.37, 19.13], [3.75, 8.31, 19.64], [-1.35, 5.74, 19.3], [1.28, 6.01, 19.93], [-2.48, 3.57, 19.86], [-3.58, 4.56, 35.89], [-1.66, 5.82, 34.48], [-1.65, 3.48, 33.1], [-3.58, 4.88, 30.41], [-1.66, 6.12, 29.01], [-1.66, 3.76, 27.62], [-3.73, 5.05, 25.05], [-1.67, 6.25, 23.83], [-1.63, 3.94, 22.46], [6.04, 8.16, 35.89], [0.27, 2.22, 34.48], [-7.42, 7.08, 33.1], [6.04, 8.48, 30.41], [0.27, 2.52, 29.01], [-7.43, 7.36, 27.62], [6.02, 8.68, 25.2], [0.26, 2.73, 23.87], [-7.27, 7.73, 22.27], [0.27, 11.77, 35.89], [-5.5, 5.82, 34.48], [2.19, 10.68, 33.1], [0.27, 12.08, 30.41], [-5.5, 6.12, 29.01], [2.19, 10.96, 27.62], [0.23, 12.03, 24.32], [-5.5, 6.43, 23.72], [2.8, 10.98, 21.28], [2.19, 8.16, 35.89], [4.11, 9.42, 34.48], [4.12, 7.08, 33.1], [2.19, 8.48, 30.41], [4.11, 9.72, 29.01], [4.11, 7.36, 27.62], [1.96, 8.82, 24.78], [4.1, 9.91, 23.74], [4.06, 7.68, 22.25], [4.12, 4.56, 35.89], [-1.66, 13.02, 34.48], [-1.65, 10.68, 33.1], [4.12, 4.88, 30.41], [6.04, 6.12, 29.01], [-1.66, 10.96, 27.62], [4.28, 5.1, 24.75], [6.08, 6.35, 23.23], [-2.01, 10.83, 21.45], [-1.65, 8.16, 35.89], [0.27, 9.42, 34.48], [0.27, 7.08, 33.1], [-1.66, 8.48, 30.41], [0.27, 9.72, 29.01], [0.27, 7.36, 27.62], [-1.67, 8.66, 25.03], [0.13, 9.79, 22.96], [0.12, 7.3, 22.15], [0.27, 4.56, 35.89], [2.19, 5.82, 34.48], [2.19, 3.48, 33.1], [0.27, 4.88, 30.41], [2.19, 6.12, 29.01], [2.19, 3.76, 27.62], [0.32, 5.12, 25.2], [2.2, 6.31, 23.65], [2.03, 3.92, 22.26], [-5.5, 8.16, 35.89], [-3.58, 9.42, 34.48], [-3.58, 7.08, 33.1], [-5.5, 8.48, 30.41], [-3.58, 9.72, 29.01], [-3.58, 7.36, 27.62], [-5.41, 8.74, 25.14], [-3.58, 9.91, 23.58], [-3.44, 7.49, 22.22]], "largest_force_eV_per_A": 0.061}, "run_times": ["structure search with the learned potential PET-MAD and D3 (168 atoms): 247 s on 16 vCPUs (AMD EPYC).", "r²SCAN+rVV10 relaxation of a slab in our DFT code, 3 runs (72 to 168 atoms): 88 to 1,389 s each on 16 vCPUs (Intel Xeon).", "r²SCAN+rVV10 single point of a slab in our DFT code (168 atoms): 414 s on 60 vCPUs (AMD EPYC).", "r²SCAN+rVV10 single point of a slab in our DFT code, 2 runs (72 to 96 atoms): 98 to 208 s each on 16 vCPUs (Intel Xeon)."]}